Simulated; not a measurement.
{"formula": "Cs2CuMnSe4", "space_group": "Fddd", "property": "electric field gradients and quadrupole couplings", "method": {"name": "r²SCAN+rVV10", "program": "dft", "known_error": "In our tests on 74 crystals, none a known magnet or with a U, 83 quadrupole couplings lay typically 10% from the measured ones, but small ones can be far off, and in four salts with nearly degenerate d orbitals Fe's Mössbauer splittings were mostly 1.6 to 3 times too large."}, "notes": ["The gradients are for atoms at rest. Vzz is the tensor's principal value of largest size. A coupling is the size of eQVzz/h, for the isotope's tabulated quadrupole moment Q (Stone, IAEA, INDC(NDS)-0833, 2021).", "The gradients are those of the magnetic state, whose order, uneven filling of the orbitals or slight distortion can give a site a gradient or an asymmetry that the structure's symmetry forbids. Where it makes a site's atoms differ, the largest is given. An NQR line leaves out the hyperfine field of that order, which would split it.", "The remaining notes are on the crystal's structure and ground state.", "r²SCAN+rVV10 can give a metal moments that are too large, or that the real one lacks, and can choose the wrong order."], "caution": "Some of these results are doubtful; see the notes after them.", "values": {"sites": {"Cs": {"Vzz_1e21_V_per_m2": 5.87, "asymmetry": 0.64, "isotope": "133Cs", "quadrupole_coupling_size_MHz": 0.487, "highest_NQR_line_MHz": 0.1}, "Cu": {"Vzz_1e21_V_per_m2": 0.22, "asymmetry": 0.16, "Vzz_axis": "along b", "isotope": "63Cu", "quadrupole_coupling_size_MHz": 1.19, "highest_NQR_line_MHz": 0.597}, "Mn": {"Vzz_1e21_V_per_m2": -0.24, "asymmetry": 0.34, "isotope": "55Mn", "quadrupole_coupling_size_MHz": 1.92, "highest_NQR_line_MHz": 0.563}, "Se": {"Vzz_1e21_V_per_m2": -15.7, "asymmetry": 0.8}}}, "structure": {"origin_choice": 2, "cell": {"a": 5.801, "b": 13.877, "c": 24.576}, "sites": [["Cs", "16g", 0.125, 0.125, 0.3036], ["Cu", "8a", 0.125, 0.125, 0.125], ["Mn", "8b", 0.125, 0.125, 0.625], ["Se", "32h", 0.1102, 0.2826, 0.8218]], "relaxed_in": "r²SCAN+rVV10", "starting_structure": "a calculated one from the Alexandria database"}, "ground_state": {"method": "r²SCAN+rVV10", "program": "dft", "energy_above_hull_meV_per_atom": 65, "magnetic_order": "ferromagnetic", "kind_of_order_is_decided_in_this_method": false}, "notes_on_the_results": {"notes": ["By Löwdin's projections, Cu's d orbitals hold 9.65 electrons, and dxy + dx²−y² − (dxz + dyz)/2 − dz² is −0.02, with z along the axis of Vzz. These counts move charge from anions to cations, so they compare only between sites with like neighbours, and to about 0.03 electron. A positive imbalance makes Vzz more positive, but uneven p orbitals, which aren't counted, often outweigh it.", "At Cs, Mn and Se, a coarser mesh of k-points may change the gradient by up to a quarter, or by 0.04 × 10²¹ V/m² where it is small.", "Where the asymmetry is near 1, Vzz's sign and axis say little.", "The remaining notes are on the crystal's structure and ground state.", "The magnetic order is undecided, since the lowest states are too close to rank with confidence.", "The gap depends on the order: in r²SCAN+rVV10 and on the same k-points, another state, with opposed spins and no net moment, has a gap of 0.25 eV.", "The ground state's bands, in r²SCAN+rVV10, touch or overlap only slightly, and that functional can close a real gap."]}, "run_times": {"this_property": ["r²SCAN+rVV10 single point with electric field gradients, 2 runs (16 atoms, spin-polarised): 97 s (225 k-points) and 3.5 min (540 k-points) on 16 vCPUs (Intel Xeon).", "r²SCAN+rVV10 single point (16 atoms, 240 k-points, spin-polarised): 48 s on 16 vCPUs (AMD EPYC).", "Together these used 94 vCPU-minutes."]}}